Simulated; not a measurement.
{"formula": "Y2TeSe2", "space_group": "Immm", "property": "point defect", "of": {"defect": "Te on Se's site"}, "method": {"name": "HSE06 supercell at one k-point, with the atoms held where r²SCAN+rVV10 left them after a search in PBEsol, and corrected for its size", "program": "VASP 6.6.1, with our DFT code for the band gap and the permittivities, and pydefect 0.10.1 for the correction", "known_error": "This sort of defect wasn't checked systematically, but donors' levels deeper than 0.1 eV were 0.3 eV from measured ones on average, and anion vacancies' 0.5 eV; it binds localised holes less deeply than our study in r²SCAN, by up to 2 eV in the widest gaps."}, "notes": ["Charges from +4 to −2 were calculated, in a supercell of 50 atoms whose images lie 12.0 Å apart. There, at one mean-value k-point, away from Γ, VASP relaxed 27 defect structures with PBEsol, and then, with r²SCAN+rVV10, the best at each charge that the defect held. A relaxation stops, often at its first step in the second functional, once it is predicted to gain under 4 meV more in the first or 8 meV in the second, and that gain is counted. One that runs out of steps may have up to 50 meV left. The size correction (after Kumagai and Oba) uses a static permittivity of 11.9 to 16.4 by axis.", "An electron that might trap itself beside it wasn't sought. Only the nearest neighbours are listed, so longer bonds may be left out.", "The remaining notes are on the crystal's structure and ground state.", "The gap in r²SCAN+rVV10 is typically 20 to 30% too narrow, by our tests.", "With spin–orbit coupling a gap in r²SCAN+rVV10 is usually too narrow, so it needn't be nearer the real one than the gap without."], "values": {"host_band_gap_eV": 2.14, "stable_charges": [0], "transition_levels": []}, "structure": {"cell": {"a": 4.225, "b": 5.631, "c": 13.301}, "sites": [["Y", "4i", 0, 0, 0.1658], ["Te", "2b", 0, 0.5, 0.5], ["Se", "4j", 0.5, 0, 0.3096]], "relaxed_in": "r²SCAN+rVV10", "starting_structure": "a calculated one, made by putting other elements into a structure from the Materials Project or the Crystallography Open Database and relaxing it with the learned potential PET-OMat"}, "ground_state": {"method": "r²SCAN+rVV10", "program": "our DFT code", "energy_above_hull_meV_per_atom": 14, "magnetic_order": "none"}, "notes_on_the_results": {"notes": ["VASP then ran HSE06 on four of the defect's structures and on the perfect cell, with the atoms held. Those are the states that were stable in r²SCAN or might become so, and the hybrid hasn't tested any other charge. The valence-band top is the perfect cell's highest level, moved by r²SCAN's step from its k-point to the true top, and the gap of 2.1 eV is HSE06's by our DFT code. These values leave out spin–orbit coupling, which narrows the ground state's gap by 0.15 eV.", "The defect is neutral at every Fermi level, with no level found in the gap. No positive state was found to be stable in the gap (though the crossing (+2/0) lies only 0.03 eV inside the valence band). No negative state was found to be stable in the gap.", "Counting from the valence-band top, the study from r²SCAN+rVV10's energies, in the same gap, has (+1/0) at 0.10 eV. That study's energy at a charge of +1 isn't plain r²SCAN's, whose self-interaction tends to spread a carrier. The trapped hole's energy is taken from its orbital, as calculated in the same structure without that carrier.", "At a charge of 0, it has 4 Y at 2.96 to 3.06 Å, where Se had 4 Y at 2.84 Å, and lies 0.3 Å off the site."]}, "run_times": {"this_property": ["Our DFT code, r²SCAN single point, 2 runs (5 atoms): 6 s (64 k-points) and 6 s (240 k-points) on 4 vCPUs.", "Our DFT code, r²SCAN single point with band energies, 2 runs (5 atoms, 64 k-points): 5 s (bands at 9 k-points) and 10 s (bands at 78 k-points) on 4 vCPUs.", "Our DFT code, HSE06 single point with band energies (5 atoms, 72 k-points, bands at 5 k-points): 83 s on 16 vCPUs (Intel Xeon).", "Our DFT code, r²SCAN single point with band energies (5 atoms, 135 k-points, bands at 4 k-points): 10 s on 4 vCPUs (Intel Xeon).", "Our DFT code, r²SCAN DFPT Γ-point phonons, permittivity and Born charges with their ground state (5 atoms, 96 k-points, further k-points of its own for the field's response): 27 s on 16 vCPUs (Intel Xeon).", "pydefect, finite-size charge corrections, 37 runs: 1 to 5 s each on 4 vCPUs, summing to 93 s.", "Its runs, timed or not, include those on the perfect crystal, and the semilocal search for the defect's structures."]}}